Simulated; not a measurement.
{"formula": "AgInMo2O8", "space_group": "P-3m1", "property": "electronic permittivity and Born charges", "method": {"name": "HSE06 perturbation theory, with the ions held, on the structure from r²SCAN", "program": "dft", "known_error": "In our tests of HSE06 on 19 crystals without moments, the electronic permittivity was typically 2% from the measured one, and at worst 35% too low."}, "notes": ["The indices and the reflectance, at normal incidence, hold well below the gap and above the vibrations, and the polarisability is by Clausius and Mossotti's relation. A single permittivity is a mean over directions, and the single index and the reflectance follow from the mean electronic permittivity. The principal indices are listed lowest first, and the birefringence is their spread.", "Tensors have x along a and y in the plane of a and b, and a Born tensor is that of the atom at its site's listed position, with a row for each direction of the field. An element's sites are numbered in the structure's order.", "The remaining notes are on the crystal's structure and ground state.", "r²SCAN puts Cu's and Ag's filled d levels too high, so such a compound's gap is typically 0.8 to 1.5 eV too narrow, and can close."], "caution": "Some of these results are doubtful; see the notes after them.", "values": {"electronic_permittivity": 3.32, "refractive_index": 1.82, "principal_refractive_indices": [1.747, 1.858, 1.858], "birefringence": 0.111, "reflectance_below_the_gap": 0.085, "electronic_polarisability_Å3_per_formula_unit": 19.9, "electronic_permittivity_tensor": [[3.45, 0, 0], [0, 3.45, 0], [0, 0, 3.05]], "born_charges_e": [{"site": "Ag", "mean": 1.43, "tensor": [[1.53, 0, 0], [0, 1.53, 0], [0, 0, 1.22]]}, {"site": "In", "mean": 4.58, "tensor": [[4.61, 0, 0], [0, 4.61, 0], [0, 0, 4.54]]}, {"site": "Mo", "mean": 4.2, "tensor": [[4.65, 0, 0], [0, 4.65, 0], [0, 0, 3.28]]}, {"site": "O1", "mean": -1.15, "tensor": [[-0.67, 0, 0], [0, -0.67, 0], [0, 0, -2.12]]}, {"site": "O2", "mean": -2.02, "tensor": [[-3.1, 1.3, 0.89], [1.3, -1.6, -0.51], [0.72, -0.41, -1.35]]}]}, "structure": {"cell": {"a": 5.83, "c": 6.509}, "sites": [["Ag", "1a", 0, 0, 0], ["In", "1b", 0, 0, 0.5], ["Mo", "2d", "1/3", "2/3", 0.21], ["O", "2d", "1/3", "2/3", 0.9472], ["O", "6i", 0.1653, 0.8347, 0.2959]], "relaxed_in": "r²SCAN", "starting_structure": "a calculated one from the Alexandria database"}, "ground_state": {"method": "r²SCAN", "program": "dft", "energy_above_hull_meV_per_atom": 27, "magnetic_order": "none"}, "notes_on_the_results": {"notes": ["The structure's stability wasn't tested in HSE06. In r²SCAN a vibration at Γ is imaginary, at 49i cm⁻¹.", "The remaining notes are on the crystal's structure and ground state.", "Another structure of this formula, one from the Materials Project in space group C2, lies 7 meV per atom below the crystal."]}, "run_times": {"this_property": ["HSE06 single point (12 atoms, 18 k-points): 5 s on 16 vCPUs (AMD EPYC).", "HSE06 DFPT permittivity and Born charges with their ground state (12 atoms, 18 k-points, further k-points of its own for the field's response): 19 s on 16 vCPUs (AMD EPYC).", "Together these used 6.4 vCPU-minutes."]}}